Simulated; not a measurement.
{"formula": "NdSm3S6", "space_group": "P2_1/m", "property": "effective masses", "method": {"name": "r²SCAN+rVV10 without spin–orbit coupling or phonons, as the bare bands' conductivity masses, averaged over each edge's carriers at 300 K", "program": "Our DFT code and BoltzTraP2 26.3.1", "known_error": "We have no test with 4f electrons in the core, and in our tests against HSE06 with spin–orbit coupling, r²SCAN's mean masses were 8% off for the electrons of 12 semiconductors and 13% off for the holes of nine, which were mostly too light."}, "notes": ["A carrier's mass is the harmonic mean over directions.", "The distance to the next band is the least at one k-point, among the states within 0.1 eV of the edge.", "Real 4f levels, which are left out, can lie within the gap, and then take the place of a band edge.", "The remaining notes are on the crystal's structure and ground state.", "Nd and Sm are calculated as trivalent, with their 4f electrons held in the core, so those moments and levels are left out. Their PAW files are pslibrary's, regenerated with an added f projector that was set by agreement with VASP.", "Sm's empty 4f level may really lie below the conduction band, and narrow the gap.", "The gap in r²SCAN+rVV10 is typically 20 to 30% too narrow, by our tests."], "values": {"electron_mass_mₑ": 0.77, "electron_masses_by_direction_mₑ": {"along b": 0.44, "at 2° from the normal to the ab plane": 0.92, "at 2° from a": 1.9}, "electron_density_of_states_mass_mₑ": 0.91, "effective_density_of_conduction_states_at_300_K_per_cm3": 2.2e+19, "conduction_bottom_at": "Γ", "distance_to_the_next_conduction_band_eV": 0.53, "hole_mass_mₑ": 0.76, "hole_masses_by_direction_mₑ": {"at 2° from [10−1]": 0.36, "along b": 1.4, "at 4° from [101]": 2.0}, "hole_density_of_states_mass_mₑ": 1.0, "effective_density_of_valence_states_at_300_K_per_cm3": 2.5e+19, "valence_top_at": "Γ", "distance_to_the_next_valence_band_eV": 0.37}, "structure": {"cell": {"a": 11.192, "b": 4.039, "c": 11.508, "beta": 108.48}, "sites": [["Nd", "2e", 0.0469, 0.25, 0.1918], ["Sm", "2e", 0.1617, 0.25, 0.5847], ["Sm", "2e", 0.4356, 0.25, 0.3311], ["Sm", "2e", 0.6816, 0.25, 0.0039], ["S", "2e", 0.1139, 0.25, 0.9623], ["S", "2e", 0.3979, 0.25, 0.5616], ["S", "2e", 0.4791, 0.25, 0.1123], ["S", "2e", 0.7425, 0.25, 0.7757], ["S", "2e", 0.8082, 0.25, 0.2513], ["S", "2e", 0.9171, 0.25, 0.5981]], "relaxed_in": "r²SCAN+rVV10", "starting_structure": "a calculated one from the Alexandria database"}, "ground_state": {"method": "r²SCAN+rVV10", "program": "our DFT code", "energy_above_hull_meV_per_atom": 30, "magnetic_order_without_4f_moments": "none"}, "run_times": {"this_property": ["Our DFT code, r²SCAN+rVV10 single point with band energies, 6 runs (20 atoms, 18 k-points): from 6 s (bands at 33 k-points) to 41 s (bands at 320 k-points) on 16 vCPUs, summing to 2.2 min.", "BoltzTraP2, band interpolation and Boltzmann transport (20 atoms, 4 bands, 498 irreducible k-points): 11 s on 4 vCPUs (Intel Xeon).", "Together these used 37 vCPU-minutes."]}}